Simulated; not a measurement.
{"series": "Guests in place of Si at the coincidence interface of B20 CoSi(001) with Ti(0001)", "what_changes": "the guest", "about": "These values are gathered from the members' own records, and the series may have further members that aren't given here. A pair of members is compared in the methods that have both. The methods disagree on it if two put it in opposite orders, each by more than any stated margin, and it's otherwise too close to tell if one is within that margin. Signs are counted likewise. A percentage is null where the mean size is within the margin. Agreement between methods doesn't show that they're right.", "quantities": [{"quantity": "segregation energy, in eV: the guest's lowest form at the interface less its lowest in the bulk, so negative where it's bound", "methods_and_checks": [{"for": ["Cl in place of Si", "As in place of Si"], "about": "r²SCAN relaxations, from a learned potential's search, with the other methods as single points on those structures, scaled to their own lattices. They're at 0 K, with one guest in a small periodic cell. A guest is kept to its named sort of site, in the bulk too, though it may prefer another. In our tests on 6 cases at interfaces, twice the area moved the lowest segregation energy by 0.04 eV on average (8% of the mean size, and at most 0.11 eV), and the change in the work of separation by 0.07 eV on average (8% of the mean size, and at most 0.18 eV). Harder searches on other potentials found a form over 0.05 eV lower, in the bulk or at the interface, in none of 20 random cases, and on the faces in 4 of 20. None of those tests had a compound wire or SiO2. Too few measurements could be compared to pass or fail our segregation energies at interfaces. Against the only one, a loosely measured enthalpy at Al's interface with Al₂O₃, r²SCAN bound the guest too weakly, by 57% of the measured size."}, {"for": ["Co in place of Si"], "about": "r²SCAN relaxations, from a learned potential's search, with the other methods as single points on those structures, scaled to their own lattices. They're at 0 K, with one guest in a small periodic cell. A guest is kept to its named sort of site, in the bulk too, though it may prefer another. In our tests on 6 cases at interfaces, twice the area moved the lowest segregation energy by 0.04 eV on average (8% of the mean size, and at most 0.11 eV), and the change in the work of separation by 0.07 eV on average (8% of the mean size, and at most 0.18 eV). Harder searches on other potentials found a form over 0.05 eV lower, in the bulk or at the interface, in none of 20 random cases, and on the faces in 4 of 20. None of those tests had a compound wire or SiO2. Too few measurements could be compared to pass or fail our segregation energies at interfaces. Against the only one, a loosely measured enthalpy at Al's interface with Al₂O₃, r²SCAN bound the guest too weakly, by 57% of the measured size."}], "members": [{"member": "Cl in place of Si", "note": "r²SCAN gives CoSi moments here that are probably that functional's error, and which have moved its values at such interfaces by up to about 30%. So the other methods are the better guide. Some forms at the interface were set aside, since their host stayed below the clean cell's energy without the guest. So that cell isn't its own lowest form. A form at the interface that relaxed about 1.2 eV lower isn't counted, since in it the host took a lower form of its own, whose gain isn't in that figure. In r²SCAN, at the interface, the cell without the guest is magnetic, which may be an artefact.", "r²SCAN": -3.96, "PBEsol": -3.41, "RPBE": -3.25}, {"member": "Co in place of Si", "r²SCAN": -0.73}, {"member": "As in place of Si", "note": "r²SCAN gives CoSi moments here that are probably that functional's error, and which have moved its values at such interfaces by up to about 30%. So the other methods are the better guide. Some forms at the interface were set aside, since their host stayed below the clean cell's energy without the guest. So that cell isn't its own lowest form. A form at the interface that relaxed about 1.3 eV lower isn't counted, since in it the host took a lower form of its own, whose gain isn't in that figure. In r²SCAN, at the interface, the final single point has forces of up to 0.25 eV/Å, so the form may lie somewhat lower. In r²SCAN, at the interface, the cell without the guest is magnetic, which may be an artefact.", "r²SCAN": -1.0, "PBEsol": -0.93, "RPBE": -0.89}], "agreement": {"margin": 0.05, "all methods": {"on_each_member's_sign": {"agree": 2, "disagree": 0}, "on_each_pair's_order": {"agree": 1, "disagree": 0}}, "PBEsol against r²SCAN": {"on_each_member's_sign": {"agree": 2, "disagree": 0}, "on_each_pair's_order": {"agree": 1, "disagree": 0}, "mean_difference": 0.31, "mean_absolute_difference_as_percent_of_the_mean_size": 12.5, "mean_absolute_difference_in_changes_between_members_as_percent_of_their_mean_size": 16.2}, "RPBE against r²SCAN": {"on_each_member's_sign": {"agree": 2, "disagree": 0}, "on_each_pair's_order": {"agree": 1, "disagree": 0}, "mean_difference": 0.41, "mean_absolute_difference_as_percent_of_the_mean_size": 16.5, "mean_absolute_difference_in_changes_between_members_as_percent_of_their_mean_size": 20.3}}}, {"quantity": "change in the ideal work of separation, in eV for each guest, when the interface is parted into two free faces, with the guest on the face of the wire", "methods_and_checks": [{"for": ["Cl in place of Si", "As in place of Si"], "about": "r²SCAN relaxations, from a learned potential's search, with the other methods as single points on those structures, scaled to their own lattices. They're at 0 K, with one guest in a small periodic cell. A guest is kept to its named sort of site, in the bulk too, though it may prefer another. In our tests on 6 cases at interfaces, twice the area moved the lowest segregation energy by 0.04 eV on average (8% of the mean size, and at most 0.11 eV), and the change in the work of separation by 0.07 eV on average (8% of the mean size, and at most 0.18 eV). Harder searches on other potentials found a form over 0.05 eV lower, in the bulk or at the interface, in none of 20 random cases, and on the faces in 4 of 20. None of those tests had a compound wire or SiO2. This sort missed its lab check, of the sign of a guest's effect on adhesion. With the guest in the lowest form that counted on either face, r²SCAN (in some cases r²SCAN+rVV10) had the right sign in 12 of 13 cases where it lowers a measured adhesion, and in 6 of 11 where it raises one (3 of 11 before we found values on oxides' faces unsound, and stopped counting them). With the guest kept on the wire's face those were 9 of 13 and 9 of 11. Most of the measurements are loose, and a bare face can be far more reactive than a real one."}, {"for": ["Co in place of Si"], "about": "r²SCAN relaxations, from a learned potential's search, with the other methods as single points on those structures, scaled to their own lattices. They're at 0 K, with one guest in a small periodic cell. A guest is kept to its named sort of site, in the bulk too, though it may prefer another. In our tests on 6 cases at interfaces, twice the area moved the lowest segregation energy by 0.04 eV on average (8% of the mean size, and at most 0.11 eV), and the change in the work of separation by 0.07 eV on average (8% of the mean size, and at most 0.18 eV). Harder searches on other potentials found a form over 0.05 eV lower, in the bulk or at the interface, in none of 20 random cases, and on the faces in 4 of 20. None of those tests had a compound wire or SiO2. This sort missed its lab check, of the sign of a guest's effect on adhesion. With the guest in the lowest form that counted on either face, r²SCAN (in some cases r²SCAN+rVV10) had the right sign in 12 of 13 cases where it lowers a measured adhesion, and in 6 of 11 where it raises one (3 of 11 before we found values on oxides' faces unsound, and stopped counting them). With the guest kept on the wire's face those were 9 of 13 and 9 of 11. Most of the measurements are loose, and a bare face can be far more reactive than a real one."}], "members": [{"member": "Cl in place of Si", "note": "r²SCAN gives CoSi moments here that are probably that functional's error, and which have moved its values at such interfaces by up to about 30%. So the other methods are the better guide. Some forms at the interface were set aside, since their host stayed below the clean cell's energy without the guest. So that cell isn't its own lowest form. A form at the interface that relaxed about 1.2 eV lower isn't counted, since in it the host took a lower form of its own, whose gain isn't in that figure. In r²SCAN, at the interface, the cell without the guest is magnetic, which may be an artefact. In r²SCAN, PBEsol and RPBE, on the faces, the cell without the guest is magnetic, and the guest can change its moments. The clean CoSi parts more easily within itself, so this isn't where the joint would break, and its own atoms may also gain by staying on the other face.", "r²SCAN": -1.37, "PBEsol": -1.02, "RPBE": -1.47}, {"member": "Co in place of Si", "r²SCAN": 0.43}, {"member": "As in place of Si", "note": "r²SCAN gives CoSi moments here that are probably that functional's error, and which have moved its values at such interfaces by up to about 30%. So the other methods are the better guide. Some forms at the interface were set aside, since their host stayed below the clean cell's energy without the guest. So that cell isn't its own lowest form. A form at the interface that relaxed about 1.3 eV lower isn't counted, since in it the host took a lower form of its own, whose gain isn't in that figure. In r²SCAN, at the interface, the final single point has forces of up to 0.25 eV/Å, so the form may lie somewhat lower. In r²SCAN, at the interface, the cell without the guest is magnetic, which may be an artefact. In r²SCAN, PBEsol and RPBE, on the faces, the cell without the guest is magnetic, and the guest can change its moments. The clean CoSi parts more easily within itself, so this isn't where the joint would break, and its own atoms may also gain by staying on the other face.", "r²SCAN": -0.74, "PBEsol": -0.58, "RPBE": -0.68}], "agreement": {"margin": 0.05, "all methods": {"on_each_member's_sign": {"agree": 2, "disagree": 0}, "on_each_pair's_order": {"agree": 1, "disagree": 0}}, "PBEsol against r²SCAN": {"on_each_member's_sign": {"agree": 2, "disagree": 0}, "on_each_pair's_order": {"agree": 1, "disagree": 0}, "mean_difference": 0.255, "mean_absolute_difference_as_percent_of_the_mean_size": 24.2, "mean_absolute_difference_in_changes_between_members_as_percent_of_their_mean_size": 30.2}, "RPBE against r²SCAN": {"on_each_member's_sign": {"agree": 2, "disagree": 0}, "on_each_pair's_order": {"agree": 1, "disagree": 0}, "mean_difference": -0.02, "mean_absolute_difference_as_percent_of_the_mean_size": 7.6, "mean_absolute_difference_in_changes_between_members_as_percent_of_their_mean_size": 25.4}}}, {"quantity": "change in the ideal work of separation, in eV for each guest, when the interface is parted into two free faces, with the guest on the face of the other material", "methods_and_checks": [{"for": ["Cl in place of Si", "As in place of Si"], "about": "r²SCAN relaxations, from a learned potential's search, with the other methods as single points on those structures, scaled to their own lattices. They're at 0 K, with one guest in a small periodic cell. A guest is kept to its named sort of site, in the bulk too, though it may prefer another. In our tests on 6 cases at interfaces, twice the area moved the lowest segregation energy by 0.04 eV on average (8% of the mean size, and at most 0.11 eV), and the change in the work of separation by 0.07 eV on average (8% of the mean size, and at most 0.18 eV). Harder searches on other potentials found a form over 0.05 eV lower, in the bulk or at the interface, in none of 20 random cases, and on the faces in 4 of 20. None of those tests had a compound wire or SiO2. This sort missed its lab check, of the sign of a guest's effect on adhesion. With the guest in the lowest form that counted on either face, r²SCAN (in some cases r²SCAN+rVV10) had the right sign in 12 of 13 cases where it lowers a measured adhesion, and in 6 of 11 where it raises one (3 of 11 before we found values on oxides' faces unsound, and stopped counting them). With the guest kept on the wire's face those were 9 of 13 and 9 of 11. Most of the measurements are loose, and a bare face can be far more reactive than a real one."}, {"for": ["Co in place of Si"], "about": "r²SCAN relaxations, from a learned potential's search, with the other methods as single points on those structures, scaled to their own lattices. They're at 0 K, with one guest in a small periodic cell. A guest is kept to its named sort of site, in the bulk too, though it may prefer another. In our tests on 6 cases at interfaces, twice the area moved the lowest segregation energy by 0.04 eV on average (8% of the mean size, and at most 0.11 eV), and the change in the work of separation by 0.07 eV on average (8% of the mean size, and at most 0.18 eV). Harder searches on other potentials found a form over 0.05 eV lower, in the bulk or at the interface, in none of 20 random cases, and on the faces in 4 of 20. None of those tests had a compound wire or SiO2. This sort missed its lab check, of the sign of a guest's effect on adhesion. With the guest in the lowest form that counted on either face, r²SCAN (in some cases r²SCAN+rVV10) had the right sign in 12 of 13 cases where it lowers a measured adhesion, and in 6 of 11 where it raises one (3 of 11 before we found values on oxides' faces unsound, and stopped counting them). With the guest kept on the wire's face those were 9 of 13 and 9 of 11. Most of the measurements are loose, and a bare face can be far more reactive than a real one."}], "members": [{"member": "Cl in place of Si", "note": "r²SCAN gives CoSi moments here that are probably that functional's error, and which have moved its values at such interfaces by up to about 30%. So the other methods are the better guide. Some forms at the interface were set aside, since their host stayed below the clean cell's energy without the guest. So that cell isn't its own lowest form. A form at the interface that relaxed about 1.2 eV lower isn't counted, since in it the host took a lower form of its own, whose gain isn't in that figure. In r²SCAN, at the interface, the cell without the guest is magnetic, which may be an artefact. In r²SCAN, PBEsol and RPBE, on the faces, the cell without the guest is magnetic, and the guest can change its moments. The clean CoSi parts more easily within itself, so this isn't where the joint would break, and its own atoms may also gain by staying on the other face.", "r²SCAN": -2.47, "PBEsol": -1.88, "RPBE": -2.54}, {"member": "Co in place of Si", "r²SCAN": 1.08}, {"member": "As in place of Si", "note": "r²SCAN gives CoSi moments here that are probably that functional's error, and which have moved its values at such interfaces by up to about 30%. So the other methods are the better guide. Some forms at the interface were set aside, since their host stayed below the clean cell's energy without the guest. So that cell isn't its own lowest form. A form at the interface that relaxed about 1.3 eV lower isn't counted, since in it the host took a lower form of its own, whose gain isn't in that figure. In r²SCAN, at the interface, the final single point has forces of up to 0.25 eV/Å, so the form may lie somewhat lower. In r²SCAN, at the interface, the cell without the guest is magnetic, which may be an artefact. In r²SCAN, PBEsol and RPBE, on the faces, the cell without the guest is magnetic, and the guest can change its moments. The clean CoSi parts more easily within itself, so this isn't where the joint would break, and its own atoms may also gain by staying on the other face.", "r²SCAN": -0.76, "PBEsol": 0.02, "RPBE": -0.55}], "agreement": {"margin": 0.05, "all methods": {"on_each_member's_sign": {"agree": 1, "disagree": 0, "too_close_to_tell": 1}, "on_each_pair's_order": {"agree": 1, "disagree": 0}}, "PBEsol against r²SCAN": {"on_each_member's_sign": {"agree": 1, "disagree": 0, "too_close_to_tell": 1}, "on_each_pair's_order": {"agree": 1, "disagree": 0}, "mean_difference": 0.685, "mean_absolute_difference_as_percent_of_the_mean_size": 42.4, "mean_absolute_difference_in_changes_between_members_as_percent_of_their_mean_size": 11.1}, "RPBE against r²SCAN": {"on_each_member's_sign": {"agree": 2, "disagree": 0}, "on_each_pair's_order": {"agree": 1, "disagree": 0}, "mean_difference": 0.07, "mean_absolute_difference_as_percent_of_the_mean_size": 8.7, "mean_absolute_difference_in_changes_between_members_as_percent_of_their_mean_size": 16.4}}}]}